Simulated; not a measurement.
{"material": "amorphous Al₄₆Pb₂₃Ge₁₆Zr₁₅ oxide", "nominal_atomic_percent": {"Al": 18.11, "Ge": 6.3, "O": 60.63, "Pb": 9.06, "Zr": 5.91}, "how_its_cells_were_made": "The learned potential PET-MAD-S 1.6 cooled 6 melts of about 100 atoms (starting temperature 3300 to 3700 K) at 72 to 82 K/ps, with its pressure corrected to DFT's, to 45% of their starting temperature, and then to 300 K in a few ps. VASP, in r²SCAN+rVV10 without spin, then relaxed each glass's atoms and volume at 0 K. Springs kept the hot anions from pairing. So fast a quench leaves more disorder than a real glass has, and the composition may really crystallise or unmix.", "cell": "Number 5 of 6. One cell's values scatter about the glass's.", "atoms_in_the_cell": {"Al": 18, "Ge": 6, "O": 60, "Pb": 9, "Zr": 6}, "structure": {"method": "A learned potential's quench, last relaxed in r²SCAN+rVV10 by our DFT code.", "cubic_cell_side_angstrom": 11.089, "positions_angstrom": {"Al": [[11.05, 2.35, 2.21], [1.97, 4.61, 1.79], [10.42, 7.79, 3.74], [2.12, 7.71, 2.4], [8.13, 4.88, 3.26], [5.26, 7.31, 7.09], [7.11, 2.87, 7.02], [3.51, 4.97, 5.81], [5.51, 4.53, 8.39], [0.75, 4.07, 7.4], [10.94, 0.03, 4.07], [4.24, 3.0, 10.92], [9.91, 9.14, 6.11], [0.87, 8.77, 8.84], [4.08, 7.98, 4.47], [4.89, 8.66, 1.41], [5.16, 2.86, 4.58], [0.11, 4.11, 10.61]], "Ge": [[0.37, 1.49, 6.54], [10.16, 6.23, 8.85], [8.99, 0.24, 7.98], [5.79, 0.88, 1.94], [3.85, 9.72, 8.35], [7.36, 7.9, 2.85]], "O": [[4.24, 10.09, 10.01], [1.72, 4.76, 5.94], [8.53, 10.0, 6.84], [0.16, 6.23, 4.12], [9.76, 5.19, 10.24], [8.67, 6.96, 8.27], [4.69, 9.43, 5.17], [2.75, 6.06, 2.35], [4.97, 7.73, 2.99], [3.03, 8.74, 1.31], [7.52, 0.79, 2.25], [6.75, 7.37, 6.19], [10.75, 9.41, 4.48], [0.38, 7.85, 2.11], [10.73, 3.08, 6.2], [2.39, 8.21, 4.09], [4.4, 4.42, 4.4], [9.47, 7.57, 5.45], [5.34, 9.0, 7.67], [0.26, 0.66, 2.5], [0.02, 8.96, 7.33], [10.64, 2.76, 0.54], [0.76, 9.88, 10.18], [0.73, 5.26, 0.72], [7.02, 6.24, 3.38], [7.13, 4.6, 7.45], [3.09, 3.63, 0.93], [5.05, 4.33, 10.1], [9.27, 7.92, 10.89], [8.27, 1.74, 7.56], [6.8, 8.63, 1.37], [2.58, 8.53, 8.3], [1.1, 3.58, 2.95], [0.92, 4.13, 9.12], [1.66, 2.38, 7.38], [4.08, 1.98, 5.66], [6.8, 2.95, 5.3], [9.02, 5.16, 1.75], [1.09, 0.62, 5.23], [10.71, 0.54, 7.78], [3.59, 0.07, 7.42], [10.51, 5.41, 7.29], [9.52, 0.7, 4.82], [5.06, 7.29, 0.2], [4.02, 4.26, 7.33], [7.44, 9.1, 4.09], [9.11, 7.66, 2.58], [4.98, 1.74, 3.22], [6.72, 0.44, 5.13], [8.6, 10.78, 9.57], [4.02, 6.76, 5.86], [5.59, 1.96, 0.52], [5.26, 6.33, 8.49], [5.73, 2.56, 8.08], [9.8, 2.91, 3.36], [8.96, 4.91, 4.84], [3.73, 1.84, 9.7], [0.43, 7.15, 9.4], [4.92, 10.51, 1.64], [7.26, 3.44, 2.8]], "Pb": [[3.41, 0.19, 4.43], [5.92, 0.69, 9.68], [3.54, 6.3, 10.09], [8.18, 3.29, 0.67], [1.34, 7.28, 6.05], [2.5, 10.76, 0.37], [9.92, 10.13, 0.26], [7.05, 8.08, 10.09], [5.03, 5.45, 2.22]], "Zr": [[3.65, 2.11, 7.66], [7.99, 1.68, 4.04], [10.96, 4.31, 4.5], [8.31, 6.14, 6.43], [6.62, 9.72, 5.73], [10.18, 6.64, 0.97]]}}, "density": {"method": "The volume that VASP's r²SCAN+rVV10 gave after the learned potential's quench.", "known_error": "It was 4% from the measured density (root mean square) in 45 oxide glasses and dense films.", "g_per_cm3": 5.23}, "thermal_conductivity": {"method": "Calculated by the harmonic theory of Allen and Feldman, in r²SCAN+rVV10 without spin, by our plane-wave PAW DFT code. That relaxed the cell's atoms again at its volume, to 0.003 eV/Å, and found its force constants by perturbation theory, at 500 eV and Γ. They were interpolated to 4×4×4 wavevectors, with the long-ranged forces of the Born charges. A mode's diffusivity sums its couplings to the others by the heat flux, and we gave that sum's delta function a Gaussian's standard deviation of 1.2 meV, which is four spacings of the lower half of the modes. The modes have Bose–Einstein statistics, and the structure is frozen at every temperature. Anharmonicity, the long free paths of sound waves, any electrons' heat and a film's interfaces are left out.", "known_error": "It usually reads low, and it failed its check on films. For about 55 bulk oxide glasses at room temperature, it gave a median 0.8 of the measured value, and 0.65 to 1.1 for eight in ten. About a quarter of those were measured as diffusivities, which we multiplied by our own heat capacities. For 19 oxide and nitride films the median was 0.8 too, but that range was 0.5 to 1.6, and it predicted the changes between one laboratory's films no better than assuming none. In–Zn and In–Ga–Zn oxides read 0.45 to 0.75, and no oxide of Hf or Zr could be checked. Other temperatures are nearly unchecked, and the cold values can be much lower still, as Si₃N₄'s was at 100 K.", "at_300_k_w_per_m_k": 0.677, "along_x_y_and_z_at_300_k_w_per_m_k": [0.643, 0.723, 0.666], "by_temperature_w_per_m_k": {"100 K": 0.324, "150 K": 0.46, "200 K": 0.557, "250 K": 0.627, "300 K": 0.677, "400 K": 0.742, "500 K": 0.779, "600 K": 0.802}}, "dielectric_response": {"method": "Perturbation theory in r²SCAN+rVV10 by our DFT code, on a shifted 2×2×2 mesh, with the ions' part from the harmonic modes at Γ. One soft mode can dominate that part in a cell.", "known_error": "These weren't themselves checked against measurements. In 356 oxide cells both constants were a median 2% above those of a method in VASP, whose static constant erred by about 25% against measured oxides. That one was 1.6 to 1.8 times too high for five of nine films with much La or Zr, and only 0.4 to 0.6 of the four highest measured constants, those of Nb₂O₅, SrTa₂O₆, LaLuO₃ and a bismuth borate.", "electronic_dielectric_constant": 3.62, "static_dielectric_constant": 13.4, "mean_born_charges_e": {"Al": 2.8, "Ge": 3.47, "O": -2.1, "Pb": 2.92, "Zr": 4.79}}, "run_times": ["r²SCAN+rVV10 relaxation, perturbation theory with a field and Allen–Feldman sums in our DFT code (99 atoms): 452 s on 16 vCPUs (AMD EPYC)."]}